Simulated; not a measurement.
{"formula": "K2PtI6", "space_group": "P4/mnc", "property": "refractive index and optical absorption", "method": {"name": "r²SCAN+rVV10 by independent particles, moved to HSE06's gap, without excitons, local fields, phonons or spin–orbit coupling", "program": "dft", "known_error": "In our tests on 54 crystals with direct gaps over 1.2 eV, it missed the refractive index measured below the gap by 3% on average, while Abbe numbers were about a quarter too high, and absorption near the edge was often only half the measured."}, "notes": ["If p, d or f levels of Pt and I form a band edge, spin–orbit coupling mixes them, which can brighten a weak or forbidden transition, though not one that parity forbids, and can shrink the spread between polarisations.", "The onsets share the error of HSE06's gap. In our tests on nine compounds of Pd, Pt or Ir without moments, none an oxide, fluoride or chloride, HSE06 missed the measured gap by 0.3 eV on average, either way.", "The remaining notes are on the crystal's structure and ground state.", "With spin–orbit coupling a gap in r²SCAN+rVV10 is usually too narrow, so it needn't be nearer the real one than the gap without."], "caution": "Some of these results are doubtful; see the notes after them.", "structure": {"cell": {"a": 7.511, "c": 11.8}, "sites": [["K", "4d", 0, 0.5, 0.25], ["Pt", "2a", 0, 0, 0], ["I", "4e", 0, 0, 0.228], ["I", "8h", 0.196, 0.3007, 0]], "relaxed_in": "r²SCAN+rVV10", "starting_structure": "a measured one from the Crystallography Open Database"}, "values": {"refractive_index_at_long_wavelengths": 2.59, "electronic_permittivity": 6.72, "refractive_index_at_589_nm": 3.3, "refractive_index_at_589_nm_by_polarisation": {"across c": 3.29, "along c": 3.35}, "birefringence_at_long_wavelengths": 0.223, "birefringence_at_589_nm": 0.055, "abbe_number": null, "onset_of_direct_absorption_at_1_per_μm_eV": 1.59, "onset_above_band_gap_eV": 0.14, "onset_of_direct_absorption_at_10_per_μm_eV": 1.84, "direct_absorption_at_589_nm_per_μm": 21, "efficiency_of_an_ideal_solar_cell_0.5_μm_thick_by_direct_absorption_percent": 27.6}, "ground_state": {"method": "r²SCAN+rVV10", "program": "dft", "energy_above_hull_meV_per_atom": 0, "magnetic_order": "none"}, "notes_on_the_results": {"notes": ["Every transition is moved up by 0.43 eV, which makes the least direct gap 1.48 eV, as in HSE06. The band gap in HSE06 is 1.45 eV, and without phonons nothing is absorbed between the two.", "The transition across r²SCAN+rVV10's least direct gap, at Γ, is weak: its Kane energy 2|p|²/m is 0.02 eV, as a mean over polarisations (0.03 across c and 0.00 along c). That is summed over the 4 transitions within about 0.03 eV of the lowest. The first transition at that point whose mean Kane energy is 1 eV or more lies 0.10 eV higher.", "Some polarisation reaches 1 per μm at 1.58 eV, and at 1.89 eV all of them do, a spread of 0.31 eV. By axis, it is first reached at 1.58 eV across c and 1.89 eV along c.", "Up to 8 eV, the mean ε₂, smoothed by 0.1 eV, has peaks of 11 at 2.4 eV, 4.4 at 4.4 eV and 8.5 at 7.6 eV.", "Light of 589 nm lies above the direct gap, so the index there is the real part of a complex one, which we haven't tested and which can change fast with the wavelength. The mean index doesn't rise from 656 nm to 486, where it is 3.58 and 2.05, so it has no Abbe number.", "Sunlight (AM1.5G) offers 30.9 mA/cm² above the band gap of 1.45 eV, of which a film 500 nm thick on a mirror, with no reflection at its front, absorbs 26.2. With only the radiative loss of a perfect absorber with that gap, a film's efficiency would be 27.6%.", "Spin–orbit coupling, which is left out, narrows the least direct gap by 0.38 eV, and may move the onsets by as much. A solar cell's efficiency could be far from this one.", "The remaining notes are on the crystal's structure and ground state.", "Learned potentials relaxed some other structures of this formula and put them higher, and DFT didn't calculate them, so one may still be lower.", "The ground state's band edges weren't searched for again with spin–orbit coupling, so its gap with that may be too wide.", "In our tests on compounds of Rh, Ir, Pd, Pt or Au with oxygen or a halogen, so narrow a gap in r²SCAN+rVV10 was typically 45 to 65% narrower than HSE06's, which may itself be too wide."]}, "run_times": {"this_property": ["HSE06 single point with band energies (18 atoms, 32 k-points, bands at 1 k-point): 36 s on 32 vCPUs (AMD EPYC).", "r²SCAN+rVV10 single point with independent-particle optics (18 atoms, 36 k-points, 18-point k-mesh for the optics, 260 bands, k·p interpolation between the k-points): 2.0 min on 4 vCPUs (AMD EPYC).", "r²SCAN+rVV10 single point with independent-particle optics (18 atoms, 36 k-points, 1 k-point for the optics, 41 empty bands): 42 s on 4 vCPUs (AMD EPYC).", "Together these used 30 vCPU-minutes."]}}